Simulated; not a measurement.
{"material": "amorphous SiO₂/largely crystalline HfO₂ with an oxide layer of 50% Gd and 50% Tm", "family": "dipole layers between amorphous silica and largely crystalline hafnia", "design": {"dopant": "Tm", "codopant": "Gd", "share": 50}, "added_cations_1e14_per_cm2": {"Gd": 3.63, "Tm": 3.63}, "method": "Learned potentials made this structure. NEP89 quenched the two films, and PET-MAD relaxed them, and then, with every mass set to 25 u, melted the middle of the stack at 5000 K, held it at 3200 K for 4.5 ps, cooled it to 1400 K in 9 ps and then to 100 K, and relaxed it. r²SCAN in VASP at 420 eV (PAW, Γ point, dipole correction) then relaxed it for up to 12 steps, towards 0.12 eV/Å. Atoms tagged 0 stayed where the potentials put them, and those tagged 2 moved as one body. A threshold shift is the vacuum step of a blank, which is the same stack with a layer of HfO₂, less this stack's. The learned potential is poor for open 4f shells, so it melted Y in place of Gd, and only the DFT relaxation tells the two apart. There Gd is trivalent, with its 4f electrons held in the core, so their levels are left out of the gap. The learned potential is poor for open 4f shells, so it melted Lu in place of Tm, and only the DFT relaxation tells the two apart. There Tm is trivalent, with its 4f electrons held in the core, so their levels are left out of the gap. Our DFT code has no PAW file of Eu, Gd or Yb with 4f in the core, so VASP calculated these cells. The undoped ones are our DFT code's.", "check_against_measurements": "This method missed its check: for six elements, differences between mean shifts were 0.32 V off, where 0.25 was allowed and predicting no change gives 0.44. That supports a large change's direction, and not its size. The other quantities are unchecked. Measured with Gd alone, in other stacks: about −0.35 V from a cap of unknown dose, though +0.11 V without the gate's silicon overlayer (Caraveo-Frescas et al., Applied Physics Letters, 2012). No measured shift was compared for Tm.", "limits": "There is no silicon channel, gate metal or fixed charge, and the layer was put at the interface by hand. The potentials have no explicit long-range electrostatics. PET-MAD's energies favour large dipoles more than r²SCAN's do, so it probably exaggerates differences between layers. The slab's free faces can set its gap. The melt's height is fixed by an assumed volume for each oxide, which the added thickness mostly repeats.", "note": "This is one small glass. Its step scatters from glass to glass by 0.6 to 1.2 V, depending on the layer, so only the mean of many is a prediction. A state's shares are of its weight inside VASP's PAW spheres, and another division would give other shares.", "caution": "Some of these results are doubtful; see the notes after them.", "zero_of_the_shifts": "The blank only adds HfO₂ to HfO₂, which should shift nothing, yet its vacuum step lies 0.26 ± 0.05 V from that of the stack with no layer, for an unknown cause. So the zero of these shifts is unsure by about that much, and those from the blank were mostly more negative than the measured ones.", "threshold_shift_of_all_cells_V": {"mean": -0.281, "standard_error": 0.082, "cells": 128, "mean_from_the_stack_with_no_layer": -0.016}, "r2SCAN": {"vacuum_step_hafnia_less_silica_eV": -1.692, "slab_gap_eV": 4.11, "highest_filled_state_shares": {"Si": 0.01, "O": 0.98, "Hf": 0.0, "Tm": 0.02, "Gd": 0.0}, "lowest_empty_state_shares": {"Si": 0.0, "O": 0.15, "Hf": 0.84, "Tm": 0.0, "Gd": 0.01}, "threshold_shift_V": -0.103, "largest_force_left_eV_per_angstrom": 0.147, "dopants": {"Gd": {"effective_coordination_number": 5.76, "oxygen_bond_angstrom": 2.308, "share_of_its_oxygens_on_Si": 0.27, "share_of_its_oxygens_on_Hf": 0.68}, "Tm": {"effective_coordination_number": 4.48, "oxygen_bond_angstrom": 2.157, "share_of_its_oxygens_on_Si": 0.5, "share_of_its_oxygens_on_Hf": 0.38}}, "Si_O_Si_bridges": 41, "oxygens_on_one_Si": 13, "O_O_bonds": 0}, "structure_from_the_learned_potentials": {"cell_angstrom": [10.5, 10.5, 29.0], "elements": "Si O O Si O O Si O O O O O O O O O O O Si Si O Si O O O O Si Si O O Si O O Si Si O Si O Si Si O O O O Si Si O O O O O O O Si Si O O O Si Si Si O O Si O O O Si O O O Si O O O O Hf O O O O Hf O O O O Hf O O O O O O Hf O Hf O O Hf O O O O Hf Hf Hf Hf Hf O Hf Hf Hf Hf O Hf Hf Hf O Hf O O O O Hf O Hf O O O O O O O O O O Hf O O Hf O Hf O O O O O Tm O Gd O O O O Gd Gd Tm O O O Tm Tm Gd O", "tags": "00100110100011011001000010011011101100100111100001101101110010010111010111121121111211222212122221221222112121112122112211122111221212221122211211111111111111111111", "positions_angstrom": [[9.808, 4.388, 5.922], [6.827, 3.411, 7.715], [6.858, 5.462, 12.632], [0.954, 9.727, 6.369], [6.502, 7.398, 5.373], [3.708, 7.404, 11.691], [3.024, 4.541, 9.142], [2.878, 5.903, 8.277], [8.279, 7.46, 9.735], [0.759, 0.532, 5.383], [5.803, 4.938, 5.925], [9.678, 7.114, 7.377], [5.745, 4.338, 14.999], [4.679, 1.823, 10.88], [9.866, 4.404, 7.536], [3.545, 8.4, 9.368], [9.954, 1.214, 11.869], [4.779, 7.23, 7.21], [6.358, 0.833, 6.357], [8.684, 0.463, 11.086], [8.28, 4.0, 5.527], [10.03, 7.358, 5.814], [0.396, 3.266, 5.429], [7.738, 0.859, 7.256], [5.273, 5.809, 9.23], [0.888, 8.255, 5.688], [6.811, 3.658, 6.119], [0.409, 5.182, 12.89], [3.424, 10.099, 11.372], [4.859, 0.7, 7.073], [10.475, 4.122, 9.022], [9.717, 6.223, 12.488], [5.884, 3.041, 12.753], [3.263, 0.778, 7.507], [5.771, 4.241, 8.839], [3.258, 4.846, 10.736], [3.914, 7.117, 8.553], [10.159, 9.804, 7.391], [6.116, 2.439, 11.276], [6.037, 6.415, 6.568], [4.265, 3.652, 8.534], [1.999, 1.707, 14.95], [6.483, 3.702, 10.241], [1.596, 3.884, 8.899], [3.303, 5.858, 12.002], [0.844, 1.93, 6.234], [7.196, 6.24, 7.727], [6.655, 10.052, 5.376], [10.175, 5.834, 5.247], [1.967, 1.867, 11.216], [9.887, 5.241, 9.972], [2.39, 1.992, 6.797], [1.358, 8.536, 10.953], [3.275, 1.062, 10.67], [7.415, 8.677, 5.77], [8.668, 9.546, 11.806], [10.182, 2.755, 9.902], [3.098, 0.87, 9.089], [9.21, 0.554, 7.903], [8.287, 7.394, 8.145], [0.414, 2.384, 11.295], [6.299, 2.237, 5.512], [8.869, 8.301, 5.126], [2.931, 8.622, 10.908], [10.222, 1.77, 7.433], [4.26, 5.287, 13.198], [7.313, 1.362, 11.248], [5.814, 4.546, 13.401], [7.6, 8.695, 7.412], [8.998, 0.355, 9.486], [2.43, 9.941, 7.037], [7.76, 6.871, 16.861], [4.546, 2.919, 18.062], [4.658, 0.282, 18.116], [6.185, 2.746, 20.101], [6.236, 9.023, 23.863], [6.12, 4.134, 18.678], [2.598, 7.952, 19.457], [2.737, 9.026, 23.865], [9.724, 2.71, 19.74], [9.647, 5.535, 20.16], [8.119, 1.612, 16.461], [0.558, 5.076, 14.504], [4.482, 6.62, 21.86], [3.069, 10.197, 16.093], [0.761, 8.627, 17.152], [4.48, 2.622, 23.437], [9.734, 6.584, 23.822], [0.984, 9.345, 22.052], [2.734, 3.771, 23.874], [2.75, 2.808, 19.855], [6.232, 1.329, 23.808], [2.947, 4.251, 16.33], [2.734, 10.46, 22.331], [0.976, 1.374, 21.852], [6.236, 10.46, 22.335], [4.48, 1.37, 21.851], [2.763, 0.321, 20.247], [9.735, 10.464, 22.338], [9.736, 9.028, 23.869], [7.875, 0.352, 18.198], [4.485, 9.343, 22.046], [7.984, 1.373, 21.855], [4.486, 7.876, 23.441], [1.061, 1.614, 19.684], [8.002, 1.66, 19.814], [0.982, 2.622, 23.442], [2.72, 4.246, 18.365], [6.229, 3.771, 23.864], [6.208, 9.494, 18.589], [8.06, 6.925, 19.801], [0.976, 6.777, 19.75], [7.987, 7.876, 23.442], [6.213, 5.48, 20.22], [6.232, 5.211, 22.341], [2.733, 5.212, 22.347], [4.464, 6.896, 19.712], [9.206, 6.563, 16.293], [0.985, 7.878, 23.446], [9.732, 1.332, 23.812], [4.561, 5.502, 18.182], [9.663, 0.194, 20.117], [6.225, 0.201, 20.215], [9.734, 5.214, 22.348], [7.987, 6.622, 21.859], [9.825, 9.706, 18.208], [1.127, 3.02, 17.92], [1.013, 0.299, 18.21], [7.985, 4.096, 22.054], [7.988, 9.345, 22.049], [2.768, 5.506, 20.162], [2.734, 6.583, 23.818], [6.339, 1.31, 15.756], [2.73, 1.329, 23.802], [0.983, 4.098, 22.06], [6.237, 6.581, 23.812], [2.866, 8.894, 17.532], [9.474, 3.066, 16.15], [4.48, 4.093, 22.049], [7.982, 2.625, 23.441], [9.732, 3.773, 23.874], [4.383, 1.513, 19.751], [1.051, 5.638, 18.105], [0.98, 6.625, 21.864], [9.834, 8.019, 19.526], [0.571, 8.694, 14.181], [7.853, 8.231, 17.889], [1.018, 10.393, 15.396], [7.669, 5.689, 18.128], [4.235, 1.6, 16.129], [2.859, 7.368, 16.246], [4.733, 8.181, 18.088], [1.775, 5.981, 12.509], [6.304, 8.018, 20.016], [0.716, 7.026, 15.625], [9.678, 4.226, 18.121], [10.278, 8.329, 12.241], [9.518, 0.142, 16.287], [7.681, 2.95, 18.056], [0.371, 3.664, 12.319], [1.085, 3.353, 15.646], [8.143, 5.795, 10.978], [4.489, 5.912, 15.828], [6.416, 6.914, 16.06]]}, "structure_after_r2SCAN": {"cell_angstrom": [10.5, 10.5, 29.0], "elements": "Si O O Si O O Si O O O O O O O O O O O Si Si O Si O O O O Si Si O O Si O O Si Si O Si O Si Si O O O O Si Si O O O O O O O Si Si O O O Si Si Si O O Si O O O Si O O O Si O O O O Hf O O O O Hf O O O O Hf O O O O O O Hf O Hf O O Hf O O O O Hf Hf Hf Hf Hf O Hf Hf Hf Hf O Hf Hf Hf O Hf O O O O Hf O Hf O O O O O O O O O O Hf O O Hf O Hf O O O O O Tm O Gd O O O O Gd Gd Tm O O O Tm Tm Gd O", "tags": "00100110100011011001000010011011101100100111100001101101110010010111010111121121111211222212122221221222112121112122112211122111221212221122211211111111111111111111", "positions_angstrom": [[9.808, 4.388, 5.922], [6.827, 3.411, 7.715], [6.628, 5.511, 12.682], [0.954, 9.727, 6.369], [6.502, 7.398, 5.373], [3.486, 7.363, 11.669], [2.967, 4.508, 9.102], [2.878, 5.903, 8.277], [8.379, 7.459, 9.749], [0.759, 0.532, 5.383], [5.803, 4.938, 5.925], [9.678, 7.114, 7.377], [5.397, 4.392, 15.058], [4.634, 1.773, 10.921], [9.866, 4.404, 7.536], [3.558, 8.4, 9.362], [9.891, 1.078, 11.853], [4.779, 7.23, 7.21], [6.358, 0.833, 6.357], [8.539, 0.49, 11.054], [8.28, 4.0, 5.527], [10.03, 7.358, 5.814], [0.396, 3.266, 5.429], [7.738, 0.859, 7.256], [5.333, 5.814, 9.25], [0.888, 8.255, 5.688], [6.811, 3.658, 6.119], [0.115, 5.148, 12.652], [3.312, 10.054, 11.364], [4.859, 0.7, 7.073], [10.353, 3.996, 9.024], [9.441, 6.181, 12.216], [5.748, 3.098, 12.786], [3.263, 0.778, 7.507], [5.755, 4.228, 8.822], [3.246, 4.796, 10.681], [3.914, 7.117, 8.553], [10.159, 9.804, 7.391], [6.016, 2.48, 11.329], [6.037, 6.415, 6.568], [4.265, 3.652, 8.534], [1.251, 1.679, 14.486], [6.389, 3.719, 10.266], [1.5, 3.937, 8.927], [3.096, 5.809, 11.92], [0.844, 1.93, 6.234], [7.196, 6.24, 7.727], [6.655, 10.052, 5.376], [10.175, 5.834, 5.247], [1.931, 1.83, 11.255], [9.489, 4.943, 9.961], [2.39, 1.992, 6.797], [1.234, 8.526, 10.715], [3.226, 1.028, 10.681], [7.415, 8.677, 5.77], [8.294, 9.578, 11.708], [10.229, 2.572, 9.843], [3.084, 0.884, 9.09], [9.21, 0.554, 7.903], [8.287, 7.394, 8.145], [0.359, 2.261, 11.293], [6.299, 2.237, 5.512], [8.869, 8.301, 5.126], [2.802, 8.606, 10.841], [10.222, 1.77, 7.433], [4.004, 5.241, 13.148], [7.297, 1.521, 11.269], [5.596, 4.586, 13.472], [7.6, 8.695, 7.412], [8.926, 0.335, 9.472], [2.43, 9.941, 7.037], [6.893, 6.933, 16.413], [3.713, 2.943, 17.686], [3.818, 0.308, 17.684], [5.371, 2.81, 19.65], [5.377, 9.107, 23.385], [5.285, 4.158, 18.205], [1.772, 7.992, 19.017], [1.879, 9.11, 23.387], [8.862, 2.798, 19.267], [8.798, 5.624, 19.688], [7.282, 1.603, 16.001], [0.059, 5.109, 14.258], [3.624, 6.704, 21.382], [2.208, 10.185, 15.681], [-0.039, 8.698, 16.777], [3.622, 2.706, 22.958], [8.875, 6.668, 23.343], [0.126, 9.429, 21.573], [1.876, 3.855, 23.396], [1.902, 2.871, 19.419], [5.373, 1.413, 23.329], [2.239, 4.129, 15.925], [1.876, 10.544, 21.853], [0.118, 1.458, 21.374], [5.378, 10.544, 21.856], [3.622, 1.454, 21.373], [1.894, 0.394, 19.768], [8.877, 10.548, 21.859], [8.877, 9.112, 23.391], [7.047, 0.397, 17.757], [3.627, 9.427, 21.567], [7.126, 1.457, 21.377], [3.627, 7.96, 22.963], [0.187, 1.721, 19.219], [7.163, 1.732, 19.343], [0.123, 2.706, 22.963], [1.897, 4.286, 17.943], [5.37, 3.855, 23.386], [5.374, 9.549, 18.134], [7.222, 6.999, 19.339], [0.133, 6.843, 19.276], [7.128, 7.96, 22.964], [5.347, 5.532, 19.761], [5.374, 5.295, 21.862], [1.874, 5.296, 21.869], [3.649, 6.941, 19.266], [8.343, 6.501, 15.912], [0.126, 7.962, 22.968], [8.874, 1.416, 23.334], [3.708, 5.534, 17.765], [8.809, 0.272, 19.671], [5.374, 0.262, 19.75], [8.876, 5.298, 21.87], [7.129, 6.706, 21.381], [8.983, 9.779, 17.765], [0.282, 3.118, 17.507], [0.062, 0.481, 17.707], [7.126, 4.18, 21.576], [7.13, 9.429, 21.571], [1.908, 5.565, 19.715], [1.876, 6.667, 23.34], [5.507, 1.27, 15.344], [1.872, 1.413, 23.324], [0.125, 4.182, 21.581], [5.379, 6.664, 23.334], [2.06, 8.875, 17.09], [8.674, 3.024, 15.676], [3.621, 4.177, 21.571], [7.124, 2.709, 22.963], [8.873, 3.857, 23.396], [3.536, 1.559, 19.296], [0.246, 5.722, 17.628], [0.122, 6.709, 21.386], [8.996, 8.09, 19.076], [-0.053, 8.655, 13.715], [7.03, 8.287, 17.441], [0.18, 10.394, 14.908], [6.739, 5.778, 17.686], [3.384, 1.6, 15.716], [2.04, 7.346, 15.857], [3.924, 8.201, 17.649], [1.535, 5.863, 12.317], [5.477, 8.087, 19.563], [-0.14, 7.074, 15.234], [8.8, 4.334, 17.581], [9.898, 8.254, 11.675], [8.645, 0.099, 15.819], [6.846, 2.983, 17.586], [0.176, 3.578, 12.243], [0.32, 3.285, 15.265], [7.75, 5.696, 10.868], [3.712, 5.936, 15.466], [5.589, 7.111, 15.558]]}, "notes_on_the_results": {"known_limit": "Where our DFT code holds a lanthanide's 4f shell in the core, it uses pslibrary's PAW files with an added f projector. That projector was set by agreement with VASP, so a repeat in VASP isn't wholly independent. "}, "run_times": ["melt and quench of 2 cells with the learned potential PET-MAD, 64 runs (164 atoms): 3,252 to 5,712 s each on 4 vCPUs (AMD EPYC, Intel Xeon).", "r²SCAN relaxation in VASP, 128 runs (164 atoms): 1,380 to 11,804 s each on 16 vCPUs (AMD EPYC, Intel Xeon).", "HSE06 single point in VASP, 4 runs (164 atoms): 1,364 to 2,276 s each on 16 vCPUs (AMD EPYC)."]}